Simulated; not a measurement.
{"formula": "RaCr(PO4)2", "space_group": "C2/m", "property": "magnetic ground state among collinear orders", "method": {"name": "r²SCAN+U (U = 1 eV on Cr)", "program": "dft", "known_error": "On oxides and halides with a U in our tests, it told rightly whether a magnet has a net moment or is an antiferromagnet in 158 of 184, missed measured ordered moments by 0.3 μB on average, and gave an order to 10 of 11 that really have none."}, "notes": ["The moments are spins alone, and a site's is that within a sphere whose radius is about 0.4 of its atom's shortest bond.", "A label such as O1 counts that element's sites, in the structure's order.", "The values with spin–orbit coupling rest on a further run, with no atom moved and the spins started along c. All the others leave it out.", "Nearly all the compounds of Ra from which the hull is built are copies of like elements' compounds, so a missing competing phase is likelier than usual."], "caution": "Some of these results are doubtful; see the notes after them.", "structure": {"cell": {"a": 8.027, "b": 5.182, "c": 7.932, "beta": 95.85}, "sites": [["Ra", "2a", 0, 0, 0], ["Cr", "2c", 0, 0, 0.5], ["P", "4i", 0.3731, 0, 0.6959], ["O", "4i", 0.2289, 0, 0.5507], ["O", "4i", 0.3192, 0, 0.8736], ["O", "8j", 0.0203, 0.2562, 0.3253]], "relaxed_in": "r²SCAN+U (U = 1 eV on Cr)", "starting_structure": "a guess, made by putting other elements into another crystal's structure, with its cell estimated from like compounds, by learned potentials and a fit to DFT's volumes"}, "values": {"magnetic_order": "ferromagnetic", "kind_of_order_is_decided_in_this_method": false, "net_moment_μB_per_formula_unit": 2.0, "magnetisation_T": 0.14, "site_moments_μB": {"Cr": 1.78, "O1": -0.07}, "with_spin_orbit": {"sizes_of_spin_moments_μB": {"Cr": 1.78}, "net_spin_moment_μB_per_formula_unit": 2.0}, "without_it_on_the_same_k_points": {"sizes_of_spin_moments_μB": {"Cr": 1.78}, "net_spin_moment_μB_per_formula_unit": 2.0}, "list_of_orders": [{"order": "spins opposed in none of the Cr–Cr pairs at 4.78 Å, none at 5.18 Å and all at 7.93 Å", "energy_meV_per_magnetic_atom": -0.1}, {"order": "parallel spins", "energy_meV_per_magnetic_atom": 0}, {"order": "spins opposed in half of the Cr–Cr pairs at 4.78 Å, all at 5.18 Å and all at 7.93 Å", "energy_meV_per_magnetic_atom": 2.9}, {"order": "spins opposed in half of the Cr–Cr pairs at 4.78 Å, all at 5.18 Å and none at 7.93 Å", "energy_meV_per_magnetic_atom": 3.0}, {"order": "spins opposed in all of the Cr–Cr pairs at 4.78 Å, none at 5.18 Å and all at 7.93 Å", "energy_meV_per_magnetic_atom": 15.1}]}, "ground_state": {"method": "r²SCAN+U", "program": "dft", "energy_above_hull_meV_per_atom": 5}, "notes_on_the_results": {"notes": ["By their coarse meshes of k-points, the list's energies can be several meV off.", "The magnetic order is undecided, since the lowest states are too close to rank with confidence. One of them has opposed spins and no net moment, and the values are for another.", "No state is clearly lower than this one, of those found from 12 collinear starts. The list's distances and energies, per Cr, are from rougher runs with fewer k-points, on the structure relaxed from parallel spins. With the full k-points, and relaxed only where that promised a gain, the best other state lies 0.1 meV per Cr lower. That is so slight that parallel spins are shown by convention. The gap depends on the order: in r²SCAN+U and on the same k-points, another state, with opposed spins and no net moment, has a gap that is 0.08 eV wider. The list leaves out further states, from +8.3 up.", "The electrons with a U may settle in several states, and this is the lowest that a search found in this cell.", "In our tests on oxides of tetravalent or pentavalent Cr, so narrow a gap in r²SCAN with a U was typically a quarter of HSE06's. So it may be several times too narrow, though the only one that we could set against measurement was too wide."]}}